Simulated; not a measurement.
{"formula": "ZnAlON", "space_group": "Pmc2_1", "property": "point defect", "of": {"defect": "Al vacancy"}, "method": {"name": "r²SCAN supercell at one k-point, searched from several starting structures in PBEsol, corrected for its size, and set against HSE06's band edges", "program": "VASP 6.6.1, with our DFT code for the band edges and the permittivity, and pydefect 0.10.1 for the correction"}, "notes": ["Charges from +3 to −3 were calculated, in a supercell of 64 atoms whose images lie 9.8 Å apart. There, at one mean-value k-point, away from Γ, VASP relaxed 49 defect structures with PBEsol, and then, with r²SCAN, the best at each charge that the defect held. A relaxation stops, often at its first step in the second functional, once it is predicted to gain under 4 meV more in the first or 8 meV in the second, and that gain is counted. One that runs out of steps may have up to 50 meV left. The size correction (after Kumagai and Oba) uses a static permittivity of 8.4 to 10.0 by axis.", "At a charge of −1 or above, the vacancy's holes can bond the anions around it in many ways. So further starting structures brought those anions together, or moved one towards the empty site. The most promising new structures, if any, were also relaxed in r²SCAN, and count where it finds them clearly lower. A still lower one isn't ruled out.", "The remaining notes are on the crystal's structure and ground state.", "The gap of an oxide of Zn, Cd, In or tetravalent Sn in r²SCAN is often half the real one."], "values": {"host_band_gap_eV": 3.44, "stable_charges": [3, -1, -2, -3], "further_charges_may_be_stable": true, "transition_levels": [{"charges": "+3/-1", "above_valence_band_eV": 1.04, "below_conduction_band_eV": 2.4}, {"charges": "-1/-2", "above_valence_band_eV": 1.98, "below_conduction_band_eV": 1.46}, {"charges": "-2/-3", "above_valence_band_eV": 3.09, "below_conduction_band_eV": 0.35}], "formation_energy_with_fermi_level_at_valence_band_top_eV": {"+3": 2.71, "+2": 3.86, "+1": 4.83, "0": 6.8, "-1": 6.86, "-2": 8.84, "-3": 11.93}, "formation_energy_with_fermi_level_in_mid_gap_eV": 5.14, "growth_for_these_energies": {"chemical_potentials_from_elements_at_0_K_eV": {"Al": -3.1}, "in_equilibrium_with": ["elemental Zn", "solid AlN from the Materials Project", "solid ZnAl₂O₄ from the Materials Project"]}, "unpaired_electrons": {"+3": 0, "-1": 2, "-2": 1, "-3": 0}, "capture_of_a_carrier": {"charge_before": -2, "captures": "hole", "zero_phonon_line_eV": 1.98, "relaxation_energy_eV": 0.64, "mean_phonon_energy_meV": 59, "huang_rhys_factor": 10.9, "classical_barrier_to_nonradiative_capture_eV": 0.7, "emission_peak_if_radiative_eV": 1.34, "emission_width_at_300_K_eV": 0.51}}, "structure": {"cell": {"a": 3.146, "b": 5.514, "c": 5.084}, "sites": [["Zn", "2a", 0, 0.1504, 0], ["Al", "2b", 0.5, 0.3352, 0.4872], ["O", "2b", 0.5, 0.3609, 0.8456], ["N", "2a", 0, 0.1899, 0.3849]], "relaxed_in": "r²SCAN", "starting_structure": "a calculated one from the Open Quantum Materials Database"}, "ground_state": {"method": "r²SCAN", "program": "our DFT code", "energy_above_hull_meV_per_atom": 0, "magnetic_order": "none"}, "notes_on_the_results": {"notes": ["Aligned by the mean electrostatic potential, HSE06's valence-band top lies 0.74 eV below r²SCAN's, and its conduction-band bottom 0.20 eV above r²SCAN's, whose gap is 2.50 eV with the supercell's settings. Unless it is said below, a deep level stays put while those edges move, so its depth changes by that edge's shift.", "The level (+3/−1) takes more than one electron at once (negative U), and there the charge +2 lies 0.11 eV higher, +1 lies 0.04 eV higher and 0 lies 0.98 eV higher.", "At a charge of −3, one Zn atom nearby moves 3.0 Å, into the empty site, and then has 2 N at 1.87 to 1.94 Å and 2 O at 2.07 to 2.12 Å. At a charge of −2, with one unpaired electron and 79% of the atoms' spin on one N, one Zn atom nearby moves 3.0 Å, into the empty site, and then has 2 N at 1.92 Å and 2 O at 2.02 to 2.06 Å. At a charge of −1, with two unpaired electrons and 78% of the atoms' spin on two N, one Zn atom nearby moves 3.1 Å, into the empty site, and then has 2 N at 1.92 Å and 2 O at 2.04 Å. At a charge of +3, one N atom nearby moves 1.9 Å, into the empty site, and then has 1 N at 1.14 Å.", "At a charge of +1 it or the atoms near it can rearrange, but the best such structure that was found misses being stable by 0.04 eV where it comes nearest: one N atom nearby moves 2.1 Å, into the empty site, and then has 1 N at 1.15 Å.", "By these energies the crystal can't form from N₂ and O₂ at 1000 K and 1 bar (−1.03 eV for N and −1.10 eV for O), so the growth that needs the least of those gases is taken, whether or not it is the best.", "At a charge of −2 the defect can capture a hole from the valence-band top, which frees 1.98 eV. The atoms then move, by 1.6 amu^½ Å in mass-weighted distance, and give 0.64 eV to phonons, so the emission peaks at 1.34 eV. Of that relaxation, 0.24 eV is the correction for the cell's size, mostly for the ions' polarisation beyond it. The motion and its forces are only those within the cell. By the forces that set off that motion, the phonons' mean energy is 59 meV, and so the Huang–Rhys factor is 11. That makes the band 0.46 eV wide at half its height in the cold, and 0.51 eV at 300 K. The two states' parabolas cross 0.70 eV up, which is the classical barrier to capture without light. Any error in HSE06's gap passes into these energies. Stiff modes rule the phonons' mean energy, so the Huang–Rhys factor is a lower bound. In our tests in GaN, this method's emission peaks were 0.15 to 0.9 eV too low.", "The size correction reaches 2.7 eV, so the energy at a charge of −3 is less sure. Each charge's spin was chosen at a k-point that splits degenerate levels, and in PBEsol unless another came close there, so a higher one may be the true one. At a charge of −3, −2 and −1 it has in effect become Zn on Al's site beside a vacancy of Zn. No barrier to that change was calculated, so a plain vacancy may persist, with other levels. Only the nearest neighbours are listed, so longer bonds may be left out. HSE06 often makes so wide a gap too narrow, by a few tenths of an eV or, in the widest, by over 2 eV, so levels may lie further from one edge or both than is given, and one just inside the true gap may be missed. The edges' error also passes into the formation energies of charged states, and of those with a shallow or localised carrier."], "on_the_method": {"known_error": "This sort of defect wasn't checked systematically, but donors' levels deeper than 0.1 eV were 0.4 eV from measured ones on average, and anion vacancies' 0.6 eV; formation energies were 0.5 eV off for Schottky and Frenkel pairs, nearly all in halides, and a like calculation of neutral oxygen vacancies was 0.8 eV off."}}, "run_times": {"this_property": ["Our DFT code, r²SCAN single point (8 atoms, 108 k-points): 6 s on 4 vCPUs (AMD EPYC).", "Our DFT code, HSE06 single point with band energies (8 atoms, 108 k-points, bands at 4 k-points): 34 s on 16 vCPUs (AMD EPYC).", "Our DFT code, r²SCAN single point with band energies (8 atoms, 250 k-points, bands at 4 k-points): 9 s on 4 vCPUs (AMD EPYC).", "Our DFT code, r²SCAN DFPT Γ-point phonons, permittivity and Born charges with their ground state (8 atoms, 168 k-points, further k-points of its own for the field's response): 18 s on 16 vCPUs (AMD EPYC).", "pydefect, finite-size charge corrections, 57 runs: 2 to 3 s each on 4 vCPUs (AMD EPYC), summing to 2.0 min.", "Its runs, timed or not, include those on the perfect crystal, and any on an element, but not those behind its hull of competing phases."]}}